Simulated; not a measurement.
{"formula": "RbNa2Au3P2", "space_group": "R-3m", "property": "refractive index and optical absorption", "method": {"name": "r²SCAN by independent particles, moved to HSE06's gap, without excitons, local fields, phonons or spin–orbit coupling", "program": "dft", "known_error": "In our tests on 54 crystals with direct gaps over 1.2 eV, it missed the refractive index measured below the gap by 3% on average, while Abbe numbers were about a quarter too high, and absorption near the edge was often only half the measured."}, "notes": ["If p, d or f levels of Au form a band edge, spin–orbit coupling mixes them, which can shrink the spread between polarisations.", "Coordinates of k are in the reciprocal axes of the conventional cell.", "The remaining notes are on the crystal's structure and ground state.", "With spin–orbit coupling a gap in r²SCAN is usually too narrow, so it needn't be nearer the real one than the gap without."], "caution": "Some of these results are doubtful; see the notes after them.", "values": {"refractive_index_at_long_wavelengths": 3.33, "electronic_permittivity": 11.1, "refractive_index_at_589_nm": 3.44, "refractive_index_at_589_nm_by_polarisation": {"across c": 3.69, "along c": 3.27}, "birefringence_at_long_wavelengths": 0.767, "birefringence_at_589_nm": 0.418, "abbe_number": null, "onset_of_direct_absorption_at_1_per_μm_eV": 1.1, "onset_above_band_gap_eV": 0.27, "onset_of_direct_absorption_at_10_per_μm_eV": 1.53, "direct_absorption_at_589_nm_per_μm": 37, "efficiency_of_an_ideal_solar_cell_0.5_μm_thick_by_direct_absorption_percent": 21.7}, "structure": {"cell": {"a": 5.898, "c": 19.034}, "sites": [["Rb", "3a", 0, 0, 0], ["Na", "6c", 0, 0, 0.4125], ["Au", "9d", 0.5, 0, 0.5], ["P", "6c", 0, 0, 0.2567]], "relaxed_in": "r²SCAN", "starting_structure": "a guess, made by putting other elements into another crystal's structure, and relaxing or resizing it with learned potentials"}, "ground_state": {"method": "r²SCAN", "program": "dft", "energy_above_hull_meV_per_atom": 13, "magnetic_order": "none"}, "notes_on_the_results": {"notes": ["Every transition is moved up by 0.23 eV, which makes the least direct gap 1.08 eV, as in HSE06. The band gap in HSE06 is 0.83 eV, and without phonons nothing is absorbed between the two.", "The transition across r²SCAN's least direct gap, at the zone-boundary point k = (0, 0, 1.5), is allowed: its Kane energy 2|p|²/m is 4.26 eV, as a mean over polarisations (6.4 across c and 0.00 along c). That is summed over the 2 transitions within about 0.03 eV of the lowest.", "Some polarisation reaches 1 per μm at 1.09 eV, and at 2.11 eV all of them do, a spread of 1.02 eV. By axis, it is first reached at 1.09 eV across c and 2.11 eV along c.", "Up to 8 eV, the mean ε₂, smoothed by 0.1 eV, has peaks of 13 at 1.9 eV, 8.8 at 3.0 eV and 10 at 4.2 eV.", "Light of 589 nm lies above the direct gap, so the index there is the real part of a complex one, which we haven't tested and which can change fast with the wavelength. The mean index doesn't rise from 656 nm to 486, where it is 3.78 and 2.34, so it has no Abbe number.", "Sunlight (AM1.5G) offers 53.0 mA/cm² above the band gap of 0.83 eV, of which a film 500 nm thick on a mirror, with no reflection at its front, absorbs 43.8 by direct transitions. With only the radiative loss of a perfect absorber with that gap, a film's efficiency would be 21.7%.", "Spin–orbit coupling, which is left out, narrows the least direct gap by 0.25 eV, and may move the onsets by as much. A solar cell's efficiency could be far from this one.", "The onsets share the error of HSE06's gap. In our tests on 27 semiconductors to which it gave under 1 eV, HSE06 missed the measured gap by 0.2 eV on average.", "The remaining notes are on the crystal's structure and ground state.", "At its size, the gap in r²SCAN is typically 20 to 40% too narrow, by our tests, and can be under half the real one."]}, "run_times": {"this_property": ["HSE06 single point with band energies (8 atoms, 108 k-points, bands at 3 k-points): 17 s on 16 vCPUs (AMD EPYC).", "r²SCAN single point with independent-particle optics (8 atoms, 196 k-points, 83 bands, k·p interpolation between the k-points): 97 s on 4 vCPUs (Intel Xeon).", "r²SCAN single point with independent-particle optics (8 atoms, 196 k-points, 1 k-point for the optics, 13 empty bands): 23 s on 4 vCPUs (Intel Xeon).", "Together these used 13 vCPU-minutes."]}}